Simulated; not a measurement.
{"formula": "SnGe3Se4", "space_group": "Pm", "property": "electronic permittivity and Born charges", "method": {"name": "HSE06 perturbation theory, with the ions held, on the structure from r²SCAN+rVV10", "program": "dft", "known_error": "In our tests of HSE06 on 19 crystals without moments, the electronic permittivity was typically 2% from the measured one, and at worst 35% too low."}, "notes": ["The indices and the reflectance, at normal incidence, hold well below the gap and above the vibrations, and the polarisability is by Clausius and Mossotti's relation. A single permittivity is a mean over directions, and the single index and the reflectance follow from the mean electronic permittivity. The principal indices are listed lowest first, and the birefringence is their spread.", "Tensors have x along a and y in the plane of a and b, and a Born tensor is that of the atom at its site's listed position, with a row for each direction of the field. An element's sites are numbered in the structure's order.", "The structure's stability wasn't tested in HSE06.", "The values leave out spin–orbit coupling."], "caution": "Some of these results are doubtful; see the notes after them.", "values": {"electronic_permittivity": 13.0, "refractive_index": 3.61, "principal_refractive_indices": [3.509, 3.597, 3.724], "birefringence": 0.214, "reflectance_below_the_gap": 0.321, "electronic_polarisability_Å3_per_formula_unit": 37.5, "electronic_permittivity_tensor": [[12.6, 0, 0.3], [0, 13.9, 0], [0.3, 0, 12.7]], "born_charges_e": [{"site": "Sn", "mean": 3.55, "tensor": [[3.92, 0, -0.51], [0, 3.57, 0], [0.23, 0, 3.16]]}, {"site": "Ge1", "mean": 2.9, "tensor": [[2.42, 0, 1.01], [0, 3.15, 0], [0.16, 0, 3.13]]}, {"site": "Ge2", "mean": 2.7, "tensor": [[2.25, 0, 0.91], [0, 3.16, 0], [0.02, 0, 2.68]]}, {"site": "Ge3", "mean": 2.69, "tensor": [[2.24, 0, -0.71], [0, 3.24, 0], [0.06, 0, 2.6]]}, {"site": "Se1", "mean": -2.87, "tensor": [[-2.43, 0, -0.92], [0, -3.34, 0], [-0.75, 0, -2.85]]}, {"site": "Se2", "mean": -3.06, "tensor": [[-2.59, 0, 0.61], [0, -3.49, 0], [0.44, 0, -3.1]]}, {"site": "Se3", "mean": -3.18, "tensor": [[-3.48, 0, -1.17], [0, -3.22, 0], [-0.9, 0, -2.85]]}, {"site": "Se4", "mean": -2.73, "tensor": [[-2.34, 0, 0.79], [0, -3.07, 0], [0.73, 0, -2.77]]}]}, "structure": {"cell": {"a": 4.566, "b": 3.876, "c": 11.079, "beta": 90.21}, "sites": [["Sn", "1a", 0, 0, 0], ["Ge", "1a", 0.2715, 0, 0.5082], ["Ge", "1b", 0.5188, 0.5, 0.265], ["Ge", "1b", 0.7759, 0.5, 0.757], ["Se", "1a", 0.4085, 0, 0.7345], ["Se", "1a", 0.8878, 0, 0.2455], ["Se", "1b", 0.4122, 0.5, 0.0387], ["Se", "1b", 0.9045, 0.5, 0.5341]], "relaxed_in": "r²SCAN+rVV10", "starting_structure": "a calculated one from the Open Quantum Materials Database"}, "ground_state": {"method": "r²SCAN+rVV10", "program": "dft", "energy_above_hull_meV_per_atom": 30, "magnetic_order": "none"}, "notes_on_the_results": {"notes": ["Those differ slightly, which adds to the error of any difference between the runs, and can by itself fail a check.", "The field's first k-mesh was too coarse, so HSE06's response is from a finer one.", "Light that passes straight through the layers has indices of 3.547 and 3.724, which differ by 0.176.", "Where the gap without exact exchange is narrow or closed, as it is here, HSE06's electronic permittivity can be far off.", "The remaining notes are on the crystal's structure and ground state.", "At its size, the gap in r²SCAN+rVV10 is typically 20 to 40% too narrow, by our tests, and can be under half the real one."]}, "run_times": {"this_property": ["HSE06 single point (8 atoms, 40 k-points): 27 s on 16 vCPUs (Intel Xeon).", "HSE06 DFPT permittivity and Born charges with their ground state (8 atoms, 40 k-points): 30 min on 16 vCPUs (Intel Xeon).", "r²SCAN DFPT permittivity and Born charges with their ground state (8 atoms, 40 k-points): 50 s on 16 vCPUs (AMD EPYC).", "r²SCAN DFPT permittivity and Born charges with their ground state (8 atoms, 120 k-points, 360-point k-mesh for the density and further k-points of its own for the field's response): 2.2 min on 16 vCPUs (AMD EPYC).", "HSE06 DFPT permittivity and Born charges with their ground state (8 atoms, 192 k-points, further k-points of its own for the field's response): 18 min on 32 vCPUs (Intel Xeon).", "Together these used 19 vCPU-hours."]}}